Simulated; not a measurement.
{"formula": "Ti5Si2Sb", "space_group": "I4/mcm", "property": "Mössbauer parameters", "of": {"nucleus": "121Sb"}, "method": {"name": "r²SCAN", "program": "dft", "known_error": "In our tests its isomer shifts missed 16 measured ones by 0.5 mm/s on average, and its quadrupole couplings missed 83 measured ones of various elements, three of them Sb's, by 10% in the median."}, "notes": ["The parameters are for atoms at rest. Velocities are for the γ ray of 37.13 keV. The coupling is eQVzz, for the ground level's tabulated quadrupole moment Q of −543 mb (Stone, IAEA, INDC(NDS)-0833, 2021).", "The isomer shift is against InSb, from the density at the nucleus by a straight line that is fitted to the measured shifts of 16 sites. In our tests that line put InSb itself at +0.47 mm/s, and not at zero. How well it ranks similar crystals hasn't been tested.", "Spin–orbit coupling is left out, which can move the gradients at and beside Sb. In our tests it moved some heavy elements' by next to nothing, and Bi's in Bi₂Se₃ by over half."], "values": {"sites": {"Sb": {"isomer_shift_mm_per_s": 2.4, "quadrupole_coupling_mm_per_s": -3.41, "Vzz_1e21_V_per_m2": 7.77, "asymmetry": 0, "Vzz_axis": "along c (towards a neighbouring Ti)"}}}, "structure": {"cell": {"a": 6.607, "c": 12.061}, "sites": [["Ti", "4c", 0, 0, 0], ["Ti", "16l", 0.1642, 0.6642, 0.1417], ["Si", "8h", 0.3686, 0.8686, 0], ["Sb", "4a", 0, 0, 0.25]], "relaxed_in": "r²SCAN", "starting_structure": "a calculated one from the Alexandria database"}, "ground_state": {"method": "r²SCAN", "program": "dft", "energy_above_hull_meV_per_atom": 6, "magnetic_order": "none"}, "notes_on_the_results": {"notes": ["By Löwdin's projections, Sb's valence shell holds 1.49 s and 3.87 p electrons, of which the p orbital along the axis of Vzz holds 1.26 electrons, and the two across it 1.30 each on average. These counts move charge from anions to cations, so they compare only between sites with like neighbours, and to about 0.03 electron. In our tests an imbalance of under 0.2 electron followed the gradient poorly. In a few test crystals an s electron was worth about −19 mm/s of shift, and a p electron +1."]}, "run_times": {"this_property": ["r²SCAN single point with electric field gradients (16 atoms, 800 k-points): 11 s on 16 vCPUs (AMD EPYC).", "r²SCAN single point with electric field gradients (16 atoms, 392 k-points): 22 s on 4 vCPUs (AMD EPYC).", "r²SCAN single point (16 atoms, 392 k-points): 33 s on 4 vCPUs (AMD EPYC).", "Together these used 6.6 vCPU-minutes."]}}